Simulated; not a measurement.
{"formula": "Hf2Ta2Al3", "space_group": "P6/mmm", "property": "orbital make-up of the electronic states", "method": {"name": "r²SCAN, with Löwdin's projections of the states", "program": "our DFT code", "known_error": "In our tests on 61 crystals, our DFT code and VASP agreed within 0.05 eV on a centre and 1 point on a share nine times in ten, but another choice of orbitals often changes a share by 10 to 60% of itself, and typically moves a centre by 0.1 eV, or by 0.3 for an early metal's d and 0.7 for a metal's p."}, "notes": ["Our DFT code projects the states on free atoms' orbitals, made orthogonal by Löwdin's method, and our own script averages over energy, so counts and shares are approximate.", "A shell's centre is the mean energy of the middle 80% of its filled states, over all its element's atoms, and its marks are the means around their 10% and 90% points. Its count includes its share of the bonds, so a formally empty shell has one too.", "Energies are from the Fermi level, and states are counted down to −17 eV. A shell may have gaps between its marks, so its centre is a mean and needn't be a level. Weight in a distant band can pull a mark far out, and the centre too.", "Densities of states are of both spins, and are converged to about 5%, except beside narrow peaks and in dips. Those at the Fermi level are averaged over about 0.1 eV, so beside a steep edge they take in its tail.", "The rest of the states lies in shells that aren't named, such as most elements' outer s, or in no orbital, as between the atoms. Most metals' empty p shells aren't projected on, so their neighbours' counts and shares take in part of that weight.", "These states are calculated without spin–orbit coupling, which would split Hf 5d and Ta 5d."], "values": {"filled_shells": {"Hf 5d": {"electrons_per_atom": 3.0, "centre_eV": -2.09, "lower_mark_eV": -4.8, "upper_mark_eV": -0.6}, "Ta 5d": {"electrons_per_atom": 4.1, "centre_eV": -2.17, "lower_mark_eV": -4.5, "upper_mark_eV": -0.7}, "Al 3p": {"electrons_per_atom": 2.4, "centre_eV": -3.71, "lower_mark_eV": -7.5, "upper_mark_eV": -1.3}}, "states_at_the_fermi_level_per_eV_per_atom": 0.47, "mean_states_per_eV_per_atom_in_ranges_from_the_fermi_level": {"−1.5 to 0 eV": 0.52, "−0.3 to 0 eV": 0.43, "0 to 0.3 eV": 0.55, "0 to 1.5 eV": 0.67}, "shares_at_the_fermi_level_percent": {"Hf 5d": 39, "Ta 5d": 38, "Al 3p": 11, "the rest": 11}, "states_at_the_fermi_level_per_eV_per_atom_of_its_element": {"Hf 5d": 0.65, "Ta 5d": 0.63, "Al 3p": 0.12}}, "structure": {"cell": {"a": 5.205, "c": 5.289}, "sites": [["Hf", "2c", "1/3", "2/3", 0], ["Ta", "2e", 0, 0, 0.2377], ["Al", "3g", 0.5, 0, 0.5]], "relaxed_in": "r²SCAN", "starting_structure": "a calculated one, made by putting other elements into a structure from the Materials Project or the Crystallography Open Database and relaxing it with the learned potential PET-OMat"}, "ground_state": {"method": "r²SCAN", "program": "our DFT code", "energy_above_hull_meV_per_atom": 0, "magnetic_order": "none"}, "notes_on_the_results": {"notes": ["Within 1.5 eV of the Fermi level the density of states, per eV and atom and averaged over about 0.1 eV, is highest (1.12) at the lower end of that range. Within 1.5 eV of the Fermi level it is lowest (0.36) at −0.40 eV."]}, "run_times": {"this_property": ["Our DFT code, r²SCAN single point with density of states (7 atoms, 448 k-points, 2,925-point k-mesh for the density of states): 28 s on 4 vCPUs (AMD EPYC)."]}}